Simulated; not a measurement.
{"formula": "LiFeO2", "space_group": "I4_1/amd", "property": "effective masses", "method": {"name": "r²SCAN+U without spin–orbit coupling or phonons, as the bare bands' conductivity masses, averaged over each edge's carriers at 300 K", "program": "The DFT code and BoltzTraP2 26.3.1"}, "notes": ["A carrier's mass is the harmonic mean over directions.", "The distance to the next band is the least at one k-point, among the states within 0.1 eV of the edge.", "The masses are averaged over magnetic domains.", "The moments are held in their order, which a real crystal may have lost at 300 K. Another order, even of nearly the same energy, can halve or double a heavy mass.", "These masses can depend strongly on the U, and with the same U two codes differed by a quarter in one of our tests. Real carriers in such a crystal may hop as small polarons, which are left out.", "The remaining notes are on the crystal's structure and ground state.", "In our tests on oxides, the gap in r²SCAN with a U missed measured ones by 0.5 eV on average, and was about as often too wide as too narrow.", "r²SCAN+U can choose the wrong magnetic order, or give one to a crystal that really has none."], "caution": "Some of these results are doubtful; see the notes after them.", "values": {"electron_mass_mₑ": 7.7, "electron_masses_by_direction_mₑ": {"in the ab plane": 9.9, "along c": 5.4}, "electron_density_of_states_mass_mₑ": 14, "effective_density_of_conduction_states_at_300_K_per_cm3": 1.4e+21, "distance_to_the_next_conduction_band_of_its_spin_eV": 0.0, "hole_mass_mₑ": 1.9, "hole_masses_by_direction_mₑ": {"in the ab plane": 1.6, "along c": 3.0}, "hole_density_of_states_mass_mₑ": 7.4, "effective_density_of_valence_states_at_300_K_per_cm3": 5.1e+20, "distance_to_the_next_valence_band_of_its_spin_eV": 0.0}, "structure": {"origin_choice": 2, "cell": {"a": 4.05, "c": 8.733}, "sites": [["Li", "4a", 0, 0.75, 0.125], ["Fe", "4b", 0, 0.25, 0.375], ["O", "8e", 0, 0.25, 0.1433]], "relaxed_in": "r²SCAN+U (U = 2.5 eV on Fe)", "starting_structure": "a calculated one from the Materials Project"}, "ground_state": {"method": "r²SCAN+U", "program": "dft", "energy_above_hull_meV_per_atom": 0, "magnetic_order": "antiferromagnetic"}, "notes_on_the_results": {"notes": ["Two bands of one spin meet at the valence top.", "The magnetic cell is twice as large as the crystal's primitive cell. That folds the bands, so the next band can be the same one, brought from another wavevector."], "on_the_method": {"known_error": "We have no test on magnets or on bands as narrow as its electrons', whose masses depend strongly on the functional and the U, and whose real carriers often hop as small polarons."}}, "run_times": {"this_property": ["r²SCAN+U single point with band energies, 6 runs (16 atoms, 280 k-points, spin-polarised): from 10 s (bands at 1 k-point) to 30 s (bands at 320 k-points) on 16 vCPUs (AMD EPYC), summing to 1.9 min.", "BoltzTraP2, band interpolation and Boltzmann transport (16 atoms, 18 bands, 647 irreducible k-points): 27 s on 4 vCPUs (Intel Xeon).", "Together these used 32 vCPU-minutes."]}}